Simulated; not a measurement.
{"formula": "BiCrO4Cl", "space_group": "C2/m", "property": "band gap under pressure", "method": {"name": "r²SCAN, from cells of slightly less and more volume with the shape and atoms relaxed, at 0 K", "program": "dft", "known_error": "In our tests of r²SCAN on nine mostly stiff crystals without moments, the gap's dE/d ln V was on average 1.0 eV from the measured one and its dE/dP 7 meV per GPa, though a soft crystal's error per GPa can be many times that."}, "notes": ["The slopes leave out spin–orbit coupling, which can change them.", "The remaining notes are on the crystal's structure and ground state.", "With spin–orbit coupling a gap in r²SCAN is usually too narrow, so it needn't be nearer the real one than the gap without."], "caution": "Some of these results are doubtful; see the notes after them.", "structure": {"cell": {"a": 10.165, "b": 7.238, "c": 6.764, "beta": 105}, "sites": [["Bi", "4i", 0.216, 0, 0.1339], ["Cr", "4i", 0.3609, 0, 0.7282], ["Cl", "4i", 0.0176, 0, 0.7607], ["O", "4i", 0.2779, 0, 0.4867], ["O", "4i", 0.4782, 0, 0.2494], ["O", "8j", 0.1835, 0.319, 0.1507]], "relaxed_in": "r²SCAN", "starting_structure": "a calculated one from the Alexandria database"}, "values": {"gap_slope_with_pressure_meV_per_GPa": null, "gap_slope_with_log_volume_eV": null, "least_direct_gap_slope_with_log_volume_eV": 2.7, "hydrostatic_bulk_modulus_GPa": 48.4}, "ground_state": {"method": "r²SCAN", "program": "dft", "energy_above_hull_meV_per_atom": 0, "band_gap_eV": 2.33, "band_gap_with_spin_orbit_eV": 2.22, "magnetic_order": "none"}, "notes_on_the_results": {"notes": ["With 2% less and more volume (steps of 0.02 in ln V), and the shape and atoms relaxed, the pressure changes by +1.03 and −0.90 GPa, which is a bulk modulus of 48.4 GPa. Each 1% of volume changes a by 0.45%, b by 0.22% and c by 0.38%, and the angles too.", "The r²SCAN gap changes by −84 meV when squeezed and by +57 meV when stretched. Those make no single slope, as the top of the valence bands moves to another k-point when stretched. The squeezed side alone gives a dE/d ln V of 4.19 eV and the stretched side 2.87, and neither counts as a result.", "The least direct gap changes by −56 meV when squeezed and by +52 meV when stretched, so its dE/d ln V is 2.70 eV and its dE/dP is −55.8 meV per GPa.", "In this method a strain lowers the structure's energy, so it is mechanically unstable, and these results are for it with its symmetry kept.", "The remaining notes are on the crystal's structure and ground state.", "Without spin–orbit coupling, a wide gap in r²SCAN of an oxide of Bi is typically within about 10% of the measured edge of absorption."]}, "run_times": {"this_property": ["r²SCAN relaxation in a fixed cell, 9 runs (14 atoms, 180 k-points): from 6 s (1 step) to 27 s (5 steps) on 16 vCPUs, summing to 2.1 min.", "r²SCAN single point with band energies, 3 runs (14 atoms, 48 k-points): from 4 s (bands at 58 k-points) to 5 s (bands at 57 k-points) on 16 vCPUs (AMD EPYC), summing to 14 s.", "Together these used 38 vCPU-minutes."]}}